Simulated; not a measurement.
{"formula": "TaNb4In", "space_group": "C2/m", "property": "orbital make-up of the electronic states", "method": {"name": "r²SCAN, with Löwdin's projections of the states", "program": "our DFT code", "known_error": "In our tests on 61 crystals, our DFT code and VASP agreed within 0.05 eV on a centre and 1 point on a share nine times in ten, but another choice of orbitals often changes a share by 10 to 60% of itself, and typically moves a centre by 0.1 eV, or by 0.3 for an early metal's d and 0.7 for a metal's p."}, "notes": ["Our DFT code projects the states on free atoms' orbitals, made orthogonal by Löwdin's method, and our own script averages over energy, so counts and shares are approximate.", "A shell's centre is the mean energy of the middle 80% of its filled states, over all its element's atoms, and its marks are the means around their 10% and 90% points. Its count includes its share of the bonds, so a formally empty shell has one too.", "Energies are from the Fermi level, and states are counted down to −17 eV. A shell may have gaps between its marks, so its centre is a mean and needn't be a level. Weight in a distant band can pull a mark far out, and the centre too.", "Densities of states are of both spins, and are converged to about 5%, except beside narrow peaks and in dips. Those at the Fermi level are averaged over about 0.1 eV, so beside a steep edge they take in its tail.", "The rest of the states lies in shells that aren't named, such as most elements' outer s, or in no orbital, as between the atoms. Most metals' empty p shells aren't projected on, so their neighbours' counts and shares take in part of that weight.", "These states are calculated without spin–orbit coupling, which would split In 5p and Ta 5d."], "values": {"filled_shells": {"Ta 5d": {"electrons_per_atom": 3.9, "centre_eV": -1.8, "lower_mark_eV": -3.5, "upper_mark_eV": -0.5}, "Nb 4d": {"electrons_per_atom": 4.2, "centre_eV": -1.81, "lower_mark_eV": -3.7, "upper_mark_eV": -0.4}, "In 5s": {"electrons_per_atom": 1.0, "centre_eV": -6.47, "lower_mark_eV": -7.8, "upper_mark_eV": -3.0}, "In 5p": {"electrons_per_atom": 2.3, "centre_eV": -2.68, "lower_mark_eV": -5.1, "upper_mark_eV": -0.6}}, "states_at_the_fermi_level_per_eV_per_atom": 0.93, "mean_states_per_eV_per_atom_in_ranges_from_the_fermi_level": {"−1.5 to 0 eV": 1.17, "−0.3 to 0 eV": 0.96, "0 to 0.3 eV": 0.98, "0 to 1.5 eV": 0.73}, "shares_at_the_fermi_level_percent": {"Nb 4d": 74, "Ta 5d": 11, "In 5p": 6, "In 5s": 1, "the rest": 9}, "states_at_the_fermi_level_per_eV_per_atom_of_its_element": {"Ta 5d": 0.6, "Nb 4d": 1.03, "In 5s": 0.037, "In 5p": 0.32}}, "structure": {"cell": {"a": 10.227, "b": 3.485, "c": 6.545, "beta": 106.33}, "sites": [["Ta", "2a", 0, 0, 0], ["Nb", "4i", 0.3261, 0, 0.6793], ["Nb", "4i", 0.3336, 0, 0.1637], ["In", "2c", 0, 0, 0.5]], "relaxed_in": "r²SCAN", "starting_structure": "a calculated one from the Alexandria database"}, "ground_state": {"method": "r²SCAN", "program": "our DFT code", "energy_above_hull_meV_per_atom": 73, "magnetic_order": "none"}, "notes_on_the_results": {"notes": ["Within 1.5 eV of the Fermi level the density of states, per eV and atom and averaged over about 0.1 eV, is highest (1.54) at −1.10 eV. Within 1.5 eV of the Fermi level it is lowest (0.44) at the upper end of that range."]}, "run_times": {"this_property": ["Our DFT code, r²SCAN single point with density of states (6 atoms, 726 k-points, 4,400-point k-mesh for the density of states): 35 s on 16 vCPUs (AMD EPYC)."]}}